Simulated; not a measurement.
{"fragment": "CH2CCHC(CH2)O", "formula": "C5H5O", "face": "η₂-CuAl(001)", "about": "Part of a network of reactions for the thermal atomic layer deposition of CuAl on itself. The slab was cut from the crystal at rev-vdW-DF2's lattice (a = 12.064, b = 4.085, c = 6.914 Å), and is 11.3 Å thick, with its lowest 70% of atoms held and Al and Cu outermost. That cell is monoclinic, with β = 124.9°. In rev-vdW-DF2 it had the lowest surface energy of 43 endings of 6 low-index faces that aren't polar, each in its smallest cell, at chemical potentials midway between those of the film's equilibria with its two neighbouring solids. In rev-vdW-DF2's tests of this slab with Cl, CO and an adatom, a finer k-mesh than the energies' moved an energy of adsorption by up to 0.02 eV (1.6%), a wider cell (where the site was the same) by 0.01 eV (1.1%), and more held layers by 0.05 eV (3.6%), where the percentages are of those energies' mean size. The film is taken to be this form of the crystal, though it may grow in another, or be amorphous.", "method": "Plane-wave PAW DFT. rev-vdW-DF2 made the structures and vibrations, from starts that learned potentials proposed, and r²SCAN+rVV10, optB88-vdW and RPBE are single points on those structures. optB88-vdW is close kin to rev-vdW-DF2, so their agreement shows little, and RPBE has no dispersion, so it binds large fragments too weakly. A star marks what is adsorbed. Each fragment is alone in its cell on a clean face, where a film that grows is crowded and rough. Energies are electronic, with no zero-point energy unless they say so. The slab is Al60Cu55, with its lowest 80 atoms held, in a cell of 1.23 nm² by 27.5 Å, with a dipole correction. Its k-mesh is 2×2 shifted for structures and 3×3 shifted for energies, which are extrapolated from a Gaussian smearing of 0.2 eV. Each energy had a search for lower electronic states. rev-vdW-DF2's also tested for a magnet, and the other methods have spin only where it found one. Free molecules and solids were relaxed in rev-vdW-DF2 too, in cells and meshes of their own, and each method has one cutoff for them and the slab. Atoms count as bonded within 1.22 times the sum of their covalent radii plus 0.1 Å, and hollows of different stacking aren't told apart. Wavenumbers are with the slab held still, so by the reduced mass the stretch of a bond to one of its atoms is too low, by up to about half where that atom is much the lighter.", "search": "The learned potential PET-MAD relaxed 112 starts, which were made by docking it at random sites. It then tried 96 changes to the lowest. Another learned potential relaxed 144 more starts. DFT relaxed 5 of the proposed structures.", "known_errors": ["Against 9 binding energies of H, O and small molecules on Ru, Rh and Ir, derived from measurements, the mean absolute error was 0.33 eV (29% of the mean size) in rev-vdW-DF2, 0.49 (43%) in r²SCAN+rVV10, 0.33 (29%) in optB88-vdW and 0.29 (25%) in RPBE. In rev-vdW-DF2, all of them were too strong. RPBE's error is mostly that of NH₃ and two alkanes, which it binds too weakly or not at all. In rev-vdW-DF2, 7 differences between them of over 0.2 eV (0.61 on average) were 25% off, and 100% had the right sign. So rev-vdW-DF2 missed our pass mark (0.2 eV and 25%, with differences under 50% off and 85% right in sign). Trends between faces are barely tested. No measured case had a halogen, a precursor or a large ligand, or was on Mo or a compound.", "A random 75 early fragments were searched again, about three times as hard and from another seed. In rev-vdW-DF2 that found a state over 0.1 eV lower (3% of a mean formation energy) in 6 of them, by at most 0.8 eV. The larger ones among them had had about 50 to 65 starts on PET-MAD, where later ones have 112."], "first_starts_that_became_something_else_on_PET-MAD": {"cyclo[C(O)CH(CCH2)CH2]*": 2}, "formation_energy_eV": {"reaction": "5 CH4(g) + H2O(g) → CH2CCHC(CH2)O* + 8.5 H2(g)", "rev-vdW-DF2": 4.45, "r²SCAN+rVV10": 5.12, "optB88-vdW": 4.2, "RPBE": 6.34, "range": "2.14 eV, 43% of their mean size (0.92 eV without RPBE)", "signs": "agree"}, "in_rev-vdW-DF2": {"bonded": "C to 1 Al (×2); C to 1 Al and 1 Cu; C to 1 Cu; O to 1 Al", "bonds_to_the_slab_Å": {"C1–Al(s)": [2.05], "C4–Al(s)": [2.02], "C4–Cu(s)": [2.3], "C5–Cu(s)": [2.38], "C8–Al(s)": [2.14], "O11–Al(s)": [1.86]}, "own_bonds_Å": {"C1–C4": 1.49, "C4–C5": 1.4, "C5–C7": 1.45, "C7–C8": 1.42, "C7–O11": 1.32}, "bader_charge_e": -2.46, "bader_charges_e": {"C1": -0.57, "C4": -0.68, "C5": -0.11, "C7": 0.62, "C8": -0.47, "O11": -1.35}, "work_function_eV": {"clean": 4.09, "with_it": 4.01}, "d_band_centre_of_the_bonded_atoms_when_clean_eV": -3.45, "largest_move_of_a_slab_atom_Å": 0.49, "poses_and_their_eV_above_it_on_the_structures_mesh": [["C to 1 Al (×2); C to 1 Al and 1 Cu; C to 1 Cu; O to 1 Al", 0.0], ["C to 1 Al (×2); C to 1 Al and 1 Cu; O to 1 Al", 0.04], ["C to 1 Al (×3); C to 2 Al and 1 Cu; O to 1 Al", 0.06], ["C to 1 Al (×4); O to 1 Al and 1 Cu", 0.08], ["C to 1 Al (×3); C to 1 Al and 1 Cu; C to 1 Cu; O to 1 Al", 0.24]], "structure_Å": "C1 0.00 0.00 2.04; H2 -0.85 0.61 2.37; H3 0.20 -0.80 2.76; C4 1.20 0.81 1.69; C5 2.46 0.46 2.18; H6 2.58 -0.41 2.84; C7 3.65 1.28 2.01; C8 4.94 0.69 2.12; H9 5.79 1.36 2.21; H10 5.00 -0.22 2.72; O11 3.50 2.51 1.56; Al(s) -0.41 -0.60 0.12; Cu(s) 2.20 -0.29 -0.06; Al(s) 1.16 2.09 0.13; Al(s) 4.76 -0.08 0.13; Al(s) 4.34 3.43 0.18"}, "run_times": ["a search for a fragment's poses with the learned potential PET-MAD (126 atoms): 1,059 s on 16 vCPUs (AMD EPYC).", "relaxations with a learned potential, and not DFT (126 atoms): 11 s on one shared H100.", "rev-vdW-DF2 relaxation of a slab, 6 runs (115 to 126 atoms): 109 to 513 s each on 16 vCPUs (AMD EPYC, Intel Xeon).", "rev-vdW-DF2 single point on a slab, with a search for lower electronic states, 4 runs (115 to 126 atoms): 61 to 787 s each on 16 vCPUs (AMD EPYC, Intel Xeon).", "r²SCAN+rVV10 single point on a slab, with a search for lower electronic states, 2 runs (115 to 126 atoms): 171 to 234 s each on 16 vCPUs (AMD EPYC).", "optB88-vdW single point on a slab, with a search for lower electronic states, 2 runs (115 to 126 atoms): 89 to 266 s each on 16 vCPUs (Intel Xeon).", "RPBE single point on a slab, with a search for lower electronic states, 2 runs (115 to 126 atoms): 43 to 52 s each on 16 vCPUs (AMD EPYC).", "rev-vdW-DF2 force constants of an adsorbate by finite differences in the DFT code, 2 runs (126 atoms): 964 to 1,681 s each on 16 vCPUs (AMD EPYC, Intel Xeon)."]}